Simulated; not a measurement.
{"formula": "Sr3Cu3Si", "space_group": "C2/m", "property": "plasma frequency and Fermi velocity", "method": {"name": "r²SCAN", "program": "The DFT code and BoltzTraP2 26.3.1", "known_error": "In our tests on 28 metals, its plasma frequencies missed the measured ones by 13% in the median and were mostly too high, most of all in the magnets Fe and FeSn, at 1.7 and 2.6 times the measured."}, "notes": ["BoltzTraP2 interpolated the bands from 3749 irreducible k-points. The sums over the Fermi surface are at 300 K, without spin–orbit coupling. The plasma frequency is Drude's, unscreened. All electrons are taken to have one mean free path λ, which isn't calculated. Correlations that make electrons heavier are left out."], "values": {"plasma_frequency_eV": 2.41, "rms_fermi_velocity_1e5_m_per_s": 3.57, "resistivity_times_mean_free_path_1e-16_ohm_m2": 32.8, "lowest_plasma_frequency_eV": 1.49, "highest_plasma_frequency_eV": 2.81, "resistivity_times_mean_free_path_along_best_axis_1e-16_ohm_m2": 25.3, "resistivity_times_mean_free_path_along_worst_axis_1e-16_ohm_m2": 66.7}, "structure": {"cell": {"a": 11.826, "b": 4.261, "c": 15.15, "beta": 110.39}, "sites": [["Sr", "4i", 0.0237, 0, 0.3863], ["Sr", "4i", 0.1022, 0, 0.9203], ["Sr", "4i", 0.2451, 0, 0.2323], ["Cu", "4i", 0.293, 0, 0.4654], ["Cu", "4i", 0.4155, 0, 0.9217], ["Cu", "4i", 0.4388, 0, 0.7609], ["Si", "4i", 0.2558, 0, 0.6119]], "relaxed_in": "r²SCAN", "starting_structure": "a calculated one from the Alexandria database"}, "ground_state": {"method": "r²SCAN", "program": "dft", "energy_above_hull_meV_per_atom": 72, "magnetic_order": "none"}, "notes_on_the_results": {"notes": ["The plasma frequency is 2.81 eV along b, 2.72 at 3° from the normal to the ab plane and 1.49 at 3° from a, with a root mean square of 2.41. On their own k-mesh, these sums have 0.45 states per eV and atom at the Fermi level.", "The resistivity times λ is 25.3 × 10⁻¹⁶ Ω m² along b, 27.1 at 2° from the normal to the ab plane and 66.7 at 2° from a, with a harmonic mean of 32.8."]}, "run_times": {"this_property": ["r²SCAN single point with band energies, 14 runs (14 atoms, 144 k-points): from 21 s (bands at 64 k-points) to 83 s (bands at 757 k-points) on 16 vCPUs, summing to 13 min.", "BoltzTraP2, band interpolation and Boltzmann transport, 4 runs (14 atoms, 7 bands): from 3 s (64 irreducible k-points) to 12 s (1,513 irreducible k-points) on 4 vCPUs (AMD EPYC), summing to 23 s.", "BoltzTraP2, band interpolation and Boltzmann transport (14 atoms, 7 bands, 3,749 irreducible k-points): 28 s on 32 vCPUs (AMD EPYC).", "Together these used 3.9 vCPU-hours."]}}